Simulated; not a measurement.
{"formula": "AgN3O4", "space_group": "Pbca", "property": "relaxed structure and formation energy", "method": {"name": "r²SCAN", "program": "dft", "known_error": "On oxides and halides in our tests, it missed measured formation enthalpies by 0.07 eV per atom and volumes by 1% on average. Its competing phases and elements may have used any of our builds. Put on one zero, their energies agreed within 0.13 meV per atom in nine of ten, but about one magnetic run in fifty ended in another state."}, "notes": ["The hull is built from a list of measured and predicted phases of these elements, in the same method. Most of those were relaxed by a learned potential and then loosely by DFT, which in a few left the potential's cell as it was.", "In our tests the cohesive energies of 22 transition metals missed by 0.4 eV per atom on average, and a compound carries its elements' errors in proportion.", "A label such as N1 counts that element's sites, in the structure's order.", "The formation energy is relative to fcc Ag, N₂ molecules and O₂ molecules.", "Our list of phases has no other structure of this formula, so none was compared.", "r²SCAN puts Cu's and Ag's filled d levels too high, so such a compound's gap is typically 0.8 to 1.5 eV too narrow, and can close."], "values": {"formation_energy_eV_per_atom": 0.033, "energy_above_hull_meV_per_atom": 257, "cohesive_energy_eV_per_atom": 3.54, "band_gap_eV": 2.12, "gap_is_direct": true, "least_direct_gap_eV": 2.12, "density_g_per_cm3": 3.61, "volume_Å3_per_atom": 12.3, "magnetic_order": "none", "dimensions_of_bonding": 3, "is_polar": false, "nearest_neighbours_Å": {"N–O": 1.23, "N–N": 1.35, "Ag–N": 2.28}, "neighbours": {"Ag": "1 N at 2.28 Å and 7 O at 2.45 to 2.91 Å [2 more N at 2.91 to 2.99 Å]", "N1": "2 N at 1.35 and 1.38 Å (116° apart) and 1 Ag at 2.28 Å", "N2 and N3": "2 O at 1.23 to 1.25 Å and 1 N at 1.35 to 1.38 Å", "O1": "1 N at 1.25 Å and 1 Ag at 2.45 Å (N–O–Ag 98°)", "O2 and O4": "1 N at 1.24 Å and 2 Ag at 2.52 to 2.91 Å", "O3": "1 N at 1.23 Å and 1 Ag at 2.78 Å (N–O–Ag 88°)"}, "lowest_mixture_of_other_formulas": [{"formula": "AgNO3", "space_group": "Pbca", "share_of_atoms": 0.625, "formation_energy_eV_per_atom": -0.3, "structure_is_from": "the Materials Project"}, {"formula": "N2", "space_group": "Pa-3", "share_of_atoms": 0.188, "formation_energy_eV_per_atom": -0.016, "structure_is_from": "the Materials Project"}, {"formula": "N2O4", "space_group": "Im-3", "share_of_atoms": 0.188, "formation_energy_eV_per_atom": -0.176, "structure_is_from": "the Materials Project"}], "energy_above_that_mixture_meV_per_atom": 257}, "measured": ["The calculation began from the structure of COD 7004808 (doi:10.1039/b814447h).", "Measured: volume 12.30 Å³/atom (200 K, diffraction)."], "structure": {"cell": {"a": 5.796, "b": 9.844, "c": 13.798}, "sites": [["Ag", "8c", 0.0516, 0.1045, 0.1378], ["N", "8c", 0.0923, 0.6801, 0.8684], ["N", "8c", 0.0826, 0.578, 0.8028], ["N", "8c", 0.1605, 0.6443, 0.9605], ["O", "8c", 0.0772, 0.6176, 0.717], ["O", "8c", 0.068, 0.0435, 0.3243], ["O", "8c", 0.1269, 0.7339, 0.0205], ["O", "8c", 0.2365, 0.0376, 0.9793]], "relaxed_in": "r²SCAN", "before_relaxation": {"source": "a measured one from the Crystallography Open Database", "space_group": "Pbca", "cell": {"a": 5.804, "b": 9.75, "c": 13.91}, "sites": [["Ag", "8c", 0.0806, 0.1046, 0.1417], ["N", "8c", 0.0932, 0.686, 0.8704], ["N", "8c", 0.0984, 0.5879, 0.8005], ["N", "8c", 0.156, 0.6429, 0.9613], ["O", "8c", 0.0885, 0.6341, 0.7187], ["O", "8c", 0.0969, 0.0368, 0.3166], ["O", "8c", 0.1102, 0.7277, 0.0243], ["O", "8c", 0.2392, 0.0362, 0.9779]]}}, "notes_on_the_results": {"notes": ["DFT reaches this structure both by itself and after a learned potential has taken the relaxation's first steps. No distortion of lower symmetry was looked for, except any that an order of spins or orbitals brings, so the crystal may be unstable against one.", "Through its 7 O, Ag shares an edge with 1 Ag, and corners with 4 Ag. That count leaves out N.", "The relaxed crystal is itself among the listed phases, one from the Materials Project, and the Materials Project or the COD lists a sample in its space group.", "No moments survive from a start with parallel spins.", "The band gap is direct, at Γ."]}, "run_times": {"relaxation_and_ground_state": ["The learned potential PET-MAD, first guess at the structure, which DFT may not use (64 atoms): 22 s on 4 vCPUs (AMD EPYC).", "r²SCAN single point, 3 runs (64 atoms): from 14 s to 20 s (both of those: 12 k-points, spin-polarised) on 16 vCPUs (AMD EPYC), summing to 51 s.", "r²SCAN relaxation, 2 runs (64 atoms): 22 s (8 k-points, 8 steps) and 39 s (12 k-points, 14 steps) on 16 vCPUs (AMD EPYC).", "r²SCAN single point with band energies, 2 runs (64 atoms, 12 k-points): 11 s (bands at 4 k-points) and 27 s (bands at 39 k-points) on 16 vCPUs (AMD EPYC).", "Together these used 41 vCPU-minutes."]}}